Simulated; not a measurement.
{"formula": "CaCu3Fe2Sb2O12", "space_group": "Pn-3", "property": "band gap", "method": {"name": "HSE06, without phonons or spin–orbit coupling, but for the values that name the coupling", "program": "dft", "known_error": "In our tests on 44 magnetic insulators of 3d metals, HSE06 missed the measured gap, mostly an edge of absorption, by 0.7 eV on average, and was usually too wide."}, "notes": ["The least direct gap is taken within one spin.", "Excitations within a partly filled d shell can absorb light far below this gap.", "That is with the moments along c, and is only an estimate, since a magnet's band edges may be other states in the two methods.", "The remaining notes are on the crystal's structure and ground state.", "r²SCAN binds monovalent Cu in oxides too weakly against divalent Cu and the metal, by about 0.1 eV for each Cu atom in our test against measurement. So it makes Cu₂O unstable against CuO and Cu, though the real one is stable.", "r²SCAN+U can choose the wrong magnetic order, or give one to a crystal that really has none."], "values": {"band_gap_eV": 3.2, "gap_type": "indirect", "valence_top_at": "R", "conduction_bottom_at": "Γ", "least_direct_gap_eV": 3.3, "least_direct_gap_at": "Γ", "band_gap_with_spin_orbit_eV": 3.19, "sizes_of_the_largest_moments_within_atomic_spheres_μB": {"Fe": 4.07, "Cu": 0.73}}, "structure": {"origin_choice": 2, "cell": {"a": 7.506}, "sites": [["Ca", "2a", 0.25, 0.25, 0.25], ["Cu", "6d", 0.25, 0.75, 0.75], ["Fe", "4b", 0, 0, 0], ["Sb", "4c", 0.5, 0.5, 0.5], ["O", "24h", 0.0554, 0.5753, 0.7524]], "relaxed_in": "r²SCAN+U (U = 2.5 eV on Fe)", "starting_structure": "a calculated one from the Materials Project"}, "ground_state": {"method": "r²SCAN+U", "program": "dft", "energy_above_hull_meV_per_atom": 21, "band_gap_eV": 1.76, "band_gap_with_spin_orbit_eV": 1.75, "magnetic_order": "ferrimagnetic"}, "notes_on_the_results": {"notes": ["Both edges belong to the minority spin.", "The gap with spin–orbit coupling is HSE06's, less the 0.01 eV that the coupling takes from the gap in r²SCAN+U on this structure."]}, "run_times": {"this_property": ["HSE06 single point with band energies (40 atoms, 3×3×3 k-mesh, bands at 5 k-points, spin-polarised): 79 s on 32 vCPUs (AMD EPYC)."]}}